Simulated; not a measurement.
{"formula": "CuFeAlO4", "space_group": "P2_1", "property": "band gap and magnetic moments under pressure", "method": {"name": "r²SCAN+U (U = 2.5 eV on Fe), from cells of slightly less and more volume with the shape and atoms relaxed, at 0 K", "program": "dft", "known_error": "In our tests of r²SCAN on nine mostly stiff crystals without moments, the gap's dE/d ln V was on average 1.0 eV from the measured one and its dE/dP 7 meV per GPa, though a soft crystal's error per GPa can be many times that, and those tests say nothing of a magnet's slopes."}, "notes": ["The remaining notes are on the crystal's structure and ground state.", "r²SCAN binds monovalent Cu in oxides too weakly against divalent Cu and the metal, by about 0.1 eV for each Cu atom in our test against measurement. So it makes Cu₂O unstable against CuO and Cu, though the real one is stable.", "r²SCAN+U can choose the wrong magnetic order, or give one to a crystal that really has none."], "caution": "Some of these results are doubtful; see the notes after them.", "values": {"gap_slope_with_pressure_meV_per_GPa": null, "gap_slope_with_log_volume_eV": null, "least_direct_gap_slope_with_log_volume_eV": null, "log_moment_slope_with_log_volume": null, "hydrostatic_bulk_modulus_GPa": null}, "structure": {"cell": {"a": 5.733, "b": 8.369, "c": 5.788, "beta": 91.06}, "sites": [["Cu", "2a", 0.0025, 0, 0.2526], ["Cu", "2a", 0.2484, 0.7437, 0.5017], ["Fe", "2a", 0.2467, 0.1199, 0.7528], ["Fe", "2a", 0.2586, 0.3771, 0.2437], ["Al", "2a", 0.2495, 0.7489, 0.0012], ["Al", "2a", 0.497, 0.4966, 0.7495], ["O", "2a", 0.0141, 0.762, 0.7784], ["O", "2a", 0.0346, 0.7332, 0.2433], ["O", "2a", 0.258, 0.4944, 0.5249], ["O", "2a", 0.2634, 0.5183, 0.9782], ["O", "2a", 0.2626, 0.9816, 0.0208], ["O", "2a", 0.2678, 0.0008, 0.4738], ["O", "2a", 0.4763, 0.7324, 0.7571], ["O", "2a", 0.4979, 0.7667, 0.2231]], "relaxed_in": "r²SCAN+U (U = 2.5 eV on Fe)", "starting_structure": "a calculated one from the Open Quantum Materials Database"}, "ground_state": {"method": "r²SCAN+U", "program": "dft", "energy_above_hull_meV_per_atom": 53, "band_gap_eV": 0.89, "magnetic_order": "antiferromagnetic"}, "notes_on_the_results": {"notes": ["Under pressure the cell's shape doesn't follow smoothly, so the numbers that follow may be far off, and don't count as results. With 2% less and more volume (steps of 0.02 in ln V), and the shape and atoms relaxed, in the same magnetic order, the pressure changes by +4.36 and −3.98 GPa, which is a bulk modulus of 208 GPa. Each 1% of volume changes a by 0.35%, b by 0.20% and c by 0.45%, and the angles too. The r²SCAN+U gap changes by −8 meV when squeezed and by −1 meV when stretched. Those make no single slope. The squeezed side alone gives a dE/d ln V of 0.42 eV and the stretched side −0.03, and neither counts as a result. The least direct gap changes by −13 meV when squeezed and by +3 meV when stretched. Those make no single slope. The squeezed side alone gives a dE/d ln V of 0.67 eV and the stretched side 0.13, and neither counts as a result. The integral of the spin density's size, which is 0.78 μB per atom, changes by −0.18% when squeezed and by +0.19% when stretched, so d ln m/d ln V is 0.09.", "The remaining notes are on the crystal's structure and ground state.", "The crystal's relaxation began in space group P4_122 with 28 atoms in the primitive cell, and didn't keep that symmetry.", "The crystal has moments on Cu, which has no U, and in our tests on such compounds the gap in r²SCAN+U was typically a third of HSE06's."]}, "run_times": {"this_property": ["r²SCAN+U relaxation in a fixed cell, 9 runs (56 atoms, 72 k-points, spin-polarised): from 98 s (2 steps) to 3.6 min (6 steps) on 16 vCPUs (AMD EPYC), summing to 27 min.", "r²SCAN+U single point with band energies, 3 runs (56 atoms, 72 k-points, bands at 39 k-points, spin-polarised): 1.7 to 2.9 min each on 16 vCPUs (AMD EPYC), summing to 6.6 min.", "Together these used 9.0 vCPU-hours."]}}